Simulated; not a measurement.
{"formula": "BaPbCdBr6", "space_group": "P-31c", "property": "relaxed structure and formation energy", "method": {"name": "r²SCAN+rVV10", "program": "dft"}, "notes": ["A learned potential took the relaxation's first steps, and DFT finished it. No distortion of lower symmetry was looked for, except any that an order of spins or orbitals brings, so the crystal may be unstable against one.", "The values with spin–orbit coupling rest on a further run, with no atom moved. All the others leave it out. In our tests on four compounds of Pb, formation energies lay 0.12 eV per atom below measured enthalpies on average without the coupling, and 0.03 below with it.", "The hull is built from a list of measured and predicted phases of these elements, in the same method. Most of those were relaxed by a learned potential and then loosely by DFT, which in a few left the potential's cell as it was.", "Without spin–orbit coupling, which lowers free atoms of Tl, Pb, Bi and Po, the cohesive energy is too high.", "The formation energy is relative to bcc Ba, fcc Pb, hcp Cd and solid Br₂.", "Our list of phases has no other structure of this formula, so none was compared.", "Without spin–orbit coupling, the gap in r²SCAN+rVV10 of a halide of Tl or Pb is typically about 10% too narrow.", "With spin–orbit coupling a gap in r²SCAN+rVV10 is usually too narrow, so it needn't be nearer the real one than the gap without."], "values": {"formation_energy_eV_per_atom": -1.482, "energy_above_hull_meV_per_atom": 71, "cohesive_energy_eV_per_atom": 3.21, "band_gap_eV": 3.92, "gap_is_direct": false, "least_direct_gap_eV": 3.94, "density_g_per_cm3": 4.78, "volume_Å3_per_atom": 36.12, "magnetic_order": "none", "formation_energy_with_spin_orbit_eV_per_atom": -1.447, "band_gap_with_spin_orbit_eV": 3.54, "least_direct_gap_with_spin_orbit_eV": 3.61, "dimensions_of_bonding": 3, "is_polar": false, "nearest_neighbours_Å": {"Cd–Br": 2.78, "Pb–Br": 3.01, "Ba–Br": 3.21}, "neighbours": {"Ba": "6 Br at 3.21 Å [BaBr₆ octahedron, angles 87 to 93°]", "Pb": "6 Br at 3.01 Å [PbBr₆ octahedron, angles 80 to 94°]", "Cd": "6 Br at 2.78 Å [CdBr₆ octahedron]", "Br": "1 Cd at 2.78 Å, 1 Pb at 3.01 Å and 1 Ba at 3.21 Å"}, "lowest_mixture_of_other_formulas": [{"formula": "BaBr2", "space_group": "Pnma", "share_of_atoms": 0.333, "formation_energy_eV_per_atom": -2.556, "structure_is_from": "the Materials Project"}, {"formula": "CdBr2", "space_group": "P6_3mc", "share_of_atoms": 0.333, "formation_energy_eV_per_atom": -1.048, "structure_is_from": "the Materials Project"}, {"formula": "PbBr2", "space_group": "Pnma", "share_of_atoms": 0.333, "formation_energy_eV_per_atom": -1.055, "structure_is_from": "the Materials Project"}], "energy_above_that_mixture_meV_per_atom": 71}, "structure": {"cell": {"a": 7.451, "c": 13.526}, "sites": [["Ba", "2b", 0, 0, 0], ["Pb", "2c", "1/3", "2/3", 0.25], ["Cd", "2d", "2/3", "1/3", 0.25], ["Br", "12i", 0.0244, 0.3734, 0.6291]], "relaxed_in": "r²SCAN+rVV10", "before_relaxation": {"source": "a calculated one from the Alexandria database", "space_group": "P-31c", "cell": {"a": 7.56, "c": 13.918}, "sites": [["Ba", "2b", 0, 0, 0], ["Pb", "2c", "1/3", "2/3", 0.25], ["Cd", "2d", "2/3", "1/3", 0.25], ["Br", "12i", 0.0233, 0.3701, 0.6316]]}}, "notes_on_the_results": {"notes": ["Through its 6 Br, Ba shares corners with 6 Pb and 6 Cd. Through its 6 Br, Pb shares edges with 3 Cd, and corners with 6 Ba. Through its 6 Br, Cd shares edges with 3 Pb, and corners with 6 Ba.", "No moments survive from a start with parallel spins.", "The band gap is indirect, from a point near k = (0.33, 0, 0) to M. At their nearest, the two edges' k-points lie 0.16 Å⁻¹ apart. The least direct gap lies at M. Here k is in the reciprocal axes of the conventional cell."], "on_the_method": {"known_error": "On compounds with a large volume per atom in our tests, it missed measured formation enthalpies by 0.06 eV per atom and volumes by 1.7% on average. Its competing phases and elements may have used any of our builds. Put on one zero, their energies agreed within 0.13 meV per atom in nine of ten, but about one magnetic run in fifty ended in another state."}}, "run_times": {"relaxation_and_ground_state": ["The learned potential PET-MAD, first guess at the structure, which DFT may not use (18 atoms): 14 s on 4 vCPUs (Intel Xeon).", "r²SCAN+rVV10 single point, 2 runs (18 atoms): 19 s (12 k-points) and 41 s (18 k-points, spin-polarised) on 4 vCPUs (Intel Xeon).", "r²SCAN+rVV10 relaxation, 2 runs (18 atoms): 13 s (75 k-points, 2 steps) and 14 s (18 k-points, 6 steps) on 16 vCPUs (Intel Xeon).", "r²SCAN+rVV10 single point with band energies, 2 runs (18 atoms, 18 k-points): 10 s (bands at 29 k-points) and 17 s (bands at 18 k-points) on 16 vCPUs (Intel Xeon).", "r²SCAN+rVV10+SOC single point with band energies, 2 runs (18 atoms, 12 k-points): 14 s (with a search for the band edges over many further k-points) and 21 s (bands at 9 k-points) on 16 vCPUs.", "Together these used 29 vCPU-minutes."]}}